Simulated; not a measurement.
{"formula": "CePd2Ga2", "space_group": "P4/nmm", "property": "altermagnetism and spin splitting", "method": {"name": "r²SCAN", "program": "dft", "known_error": "Its classing of a given order agreed with a second analysis for all 137 antiferromagnets in our tests, so it is as sure as the calculated order and structure."}, "notes": ["The remaining notes are on the crystal's structure and ground state.", "r²SCAN leaves the 4f electron of trivalent Ce at the Fermi level, which can make an insulator a metal. A partly filled 4f shell has several states in r²SCAN, and a calculation can end in one that is up to 0.1 eV per atom above the lowest.", "r²SCAN can give a metal moments that are too large, or that the real one lacks, and can choose the wrong order."], "caution": "The crystal's structure or ground state is in some doubt; see the notes after the results.", "structure": {"origin_choice": 2, "cell": {"a": 4.349, "c": 10.18}, "sites": [["Ce", "2c", 0.25, 0.25, 0.2525], ["Pd", "2a", 0.75, 0.25, 0], ["Pd", "2c", 0.25, 0.25, 0.63], ["Ga", "2b", 0.75, 0.25, 0.5], ["Ga", "2c", 0.25, 0.25, 0.8742]], "relaxed_in": "r²SCAN", "starting_structure": "a calculated one from the Materials Project"}, "values": {"is_altermagnet": false, "largest_spin_moment_within_a_sphere_μB": 1.01}, "ground_state": {"method": "r²SCAN", "program": "dft", "energy_above_hull_meV_per_atom": 7, "magnetic_order": "antiferromagnetic", "kind_of_order_is_decided_in_this_method": false}, "notes_on_the_results": {"notes": ["In the calculated order, spins are parallel out to 4.35 Å, and opposed in all of the Ce–Ce pairs at 5.90 Å and in none at 5.99 Å. The real crystal's pattern can be another.", "It isn't an altermagnet, since a translation takes one spin's atoms to the other's, which makes the two spins' bands the same at every k-point. None of the orders that were searched is one.", "The remaining notes are on the crystal's structure and ground state.", "The crystal lies 7 meV per atom above another structure of this formula, one from the Materials Project in space group P4/nmm, which starts out like this one and relaxes to a lower minimum.", "The magnetic order is undecided, since the lowest states are too close to rank with confidence."]}}